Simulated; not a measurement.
{"formula": "Ra2OBrF", "space_group": "P3m1", "property": "electric field gradients and quadrupole couplings", "method": {"name": "r²SCAN+rVV10", "program": "dft", "known_error": "In our tests on 74 crystals, 83 quadrupole couplings of various elements lay typically 10% from the measured ones, and within 25% four times in five, though small ones can be far off."}, "notes": ["The gradients are for atoms at rest. Vzz is the tensor's principal value of largest size. A coupling is the size of eQVzz/h, for the isotope's tabulated quadrupole moment Q (Stone, IAEA, INDC(NDS)-0833, 2021). A site's number counts its element's sites in the structure's order.", "We haven't compared a gradient at Ra1 and Ra2 with measurement, so the known error doesn't cover it.", "The values leave out spin–orbit coupling.", "The remaining notes are on the crystal's structure and ground state.", "Nearly all the compounds of Ra from which the hull is built are copies of like elements' compounds, so a missing competing phase is likelier than usual.", "The gap in r²SCAN+rVV10 is typically 20 to 30% too narrow, by our tests.", "With spin–orbit coupling a gap in r²SCAN+rVV10 is usually too narrow, so it needn't be nearer the real one than the gap without."], "structure": {"cell": {"a": 4.51, "c": 8.072}, "sites": [["Ra", "1a", 0, 0, 0], ["Ra", "1b", "1/3", "2/3", 0.4088], ["O", "1a", 0, 0, 0.3123], ["Br", "1c", "2/3", "1/3", 0.7156], ["F", "1b", "1/3", "2/3", 0.062]], "relaxed_in": "r²SCAN+rVV10", "starting_structure": "a guess, made by putting other elements into another crystal's structure, with its cell estimated from like compounds, by learned potentials and a fit to DFT's volumes"}, "values": {"sites": {"Ra1": {"Vzz_1e21_V_per_m2": -14.2, "asymmetry": 0.0}, "Ra2": {"Vzz_1e21_V_per_m2": 17.9, "asymmetry": 0.0}, "O": {"Vzz_1e21_V_per_m2": -1.39, "asymmetry": 0.0, "isotope": "17O", "quadrupole_coupling_size_MHz": 0.863, "highest_NQR_line_MHz": 0.259}, "Br": {"Vzz_1e21_V_per_m2": 3.05, "asymmetry": 0.0, "Vzz_axis": "along c", "isotope": "79Br", "quadrupole_coupling_size_MHz": 22.8, "highest_NQR_line_MHz": 11.4}, "F": {"Vzz_1e21_V_per_m2": -0.48, "asymmetry": 0.0}}}, "ground_state": {"method": "r²SCAN+rVV10", "program": "dft", "energy_above_hull_meV_per_atom": 23, "magnetic_order": "none"}, "notes_on_the_results": {"notes": ["By Löwdin's projections, Br's p orbital along the axis of Vzz holds 1.77 electrons, and the two across it 1.81 each on average. These counts move charge from anions to cations, so they compare only between sites with like neighbours, and to about 0.03 electron. In our tests an imbalance of under 0.2 electron followed the gradient poorly."]}, "run_times": {"this_property": ["r²SCAN+rVV10 single point with electric field gradients (5 atoms, 320 k-points): 37 s on 4 vCPUs (Intel Xeon).", "r²SCAN+rVV10 single point (5 atoms, 320 k-points): 47 s on 4 vCPUs (Intel Xeon).", "Together these used 5.6 vCPU-minutes."]}}